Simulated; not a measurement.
{"formula": "SnBi3", "space_group": "Pmm2", "property": "orbital make-up of the electronic states", "method": {"name": "r²SCAN+rVV10, with Löwdin's projections of the states", "program": "our DFT code", "known_error": "In our tests on 61 crystals, our DFT code and VASP agreed within 0.05 eV on a centre and 1 point on a share nine times in ten, but another choice of orbitals often changes a share by 10 to 60% of itself, and typically moves a centre by 0.1 eV, or by 0.3 for an early metal's d and 0.7 for a metal's p."}, "notes": ["Our DFT code projects the states on free atoms' orbitals, made orthogonal by Löwdin's method, and our own script averages over energy, so counts and shares are approximate.", "A shell's centre is the mean energy of the middle 80% of its filled states, over all its element's atoms, and its marks are the means around their 10% and 90% points. Its count includes its share of the bonds, so a formally empty shell has one too.", "Energies are from the Fermi level, and states are counted down to −17 eV. A shell may have gaps between its marks, so its centre is a mean and needn't be a level. Weight in a distant band can pull a mark far out, and the centre too.", "Densities of states are of both spins, and are converged to about 5%, except beside narrow peaks and in dips. Those at the Fermi level are averaged over about 0.1 eV, so beside a steep edge they take in its tail.", "The rest of the states lies in shells that aren't named, such as most elements' outer s, or in no orbital, as between the atoms.", "These states are calculated without spin–orbit coupling, which would split Bi 6p and Sn 5p."], "caution": "The crystal's structure or ground state is in some doubt; see the notes after the results.", "structure": {"cell": {"a": 4.423, "b": 6.319, "c": 4.768}, "sites": [["Sn", "1a", 0, 0, 0], ["Bi", "1b", 0, 0.5, 0.072], ["Bi", "1c", 0.5, 0, 0.567], ["Bi", "1d", 0.5, 0.5, 0.5106]], "relaxed_in": "r²SCAN+rVV10", "starting_structure": "a calculated one from the Alexandria database"}, "values": {"filled_shells": {"Sn 5s": {"electrons_per_atom": 1.7, "centre_eV": -6.62, "lower_mark_eV": -9.5, "upper_mark_eV": -2.6}, "Sn 5p": {"electrons_per_atom": 2.4, "centre_eV": -2.51, "lower_mark_eV": null, "upper_mark_eV": -0.5}, "Bi 6s": {"electrons_per_atom": 1.8, "centre_eV": -10.79, "lower_mark_eV": -12.6, "upper_mark_eV": -6.2}, "Bi 6p": {"electrons_per_atom": 3.1, "centre_eV": -2.59, "lower_mark_eV": -7.0, "upper_mark_eV": -0.7}}, "states_at_the_fermi_level_per_eV_per_atom": 0.41, "mean_states_per_eV_per_atom_in_ranges_from_the_fermi_level": {"−1.5 to 0 eV": 0.63, "−0.3 to 0 eV": 0.5, "0 to 0.3 eV": 0.45, "0 to 1.5 eV": 0.4}, "shares_at_the_fermi_level_percent": {"Bi 6p": 58, "Sn 5p": 27, "Sn 5s": 8, "Bi 6s": 6, "the rest": 2}, "states_at_the_fermi_level_per_eV_per_atom_of_its_element": {"Sn 5s": 0.13, "Sn 5p": 0.44, "Bi 6s": 0.032, "Bi 6p": 0.32}}, "ground_state": {"method": "r²SCAN+rVV10", "program": "our DFT code", "energy_above_hull_meV_per_atom": 67, "magnetic_order": "none"}, "notes_on_the_results": {"notes": ["Part of Sn 5p lies far down, among the s bands, which pull its lower mark down to −8.9 eV, so that isn't given as a value.", "Within 1.5 eV of the Fermi level the density of states, per eV and atom and averaged over about 0.1 eV, is highest (0.77) at −1.45 eV. Within 1.5 eV of the Fermi level it is lowest (0.18) at +0.65 eV.", "The remaining notes are on the crystal's structure and ground state.", "The crystal's relaxation moved far from the starting structure.", "Spin–orbit coupling takes the ground state's density of states at the Fermi level from 0.41 to 0.55 per eV per atom."]}, "run_times": {"this_property": ["Our DFT code, r²SCAN+rVV10 single point with density of states (4 atoms, 384 k-points, 2,310-point k-mesh for the density of states): 12 s on 16 vCPUs (AMD EPYC)."]}}